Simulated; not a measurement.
{"formula": "Cd2ZnTe2Se", "space_group": "Cmc2_1", "property": "self-trapping of a carrier as a small polaron", "of": {"carrier": "hole"}, "method": {"name": "r²SCAN+rVV10 supercell at one k-point, searched from several distortions in PBEsol, with the carrier's self-interaction avoided by taking its energy from an orbital of the distorted, neutral cell and its forces from a run with a twentieth of it", "program": "VASP 6.6.1, with our DFT code for the permittivities", "known_error": "In 34 cases in oxides and halides, of which only three were free holes, it agreed with measurement on whether a carrier traps itself."}, "notes": ["A starting distortion around a single atom was calculated for Te and Se, and for no other element.", "The values leave out spin–orbit coupling.", "The remaining notes are on the crystal's structure and ground state.", "The gap in r²SCAN+rVV10 is typically 20 to 30% too narrow, by our tests.", "With spin–orbit coupling a gap in r²SCAN+rVV10 is usually too narrow, so it needn't be nearer the real one than the gap without."], "structure": {"cell": {"a": 13.283, "b": 7.594, "c": 7.158}, "sites": [["Cd", "8b", 0.1564, 0.1779, 0], ["Zn", "4a", 0, 0.3558, 0.4768], ["Te", "8b", 0.1562, 0.1794, 0.6063], ["Se", "4a", 0, 0.3562, 0.1321]], "relaxed_in": "r²SCAN+rVV10", "starting_structure": "a calculated one from the Alexandria database"}, "values": {"trapping_energy_eV": 0.0}, "ground_state": {"method": "r²SCAN+rVV10", "program": "our DFT code", "energy_above_hull_meV_per_atom": 30, "magnetic_order": "none"}, "notes_on_the_results": {"notes": ["The supercell has 48 atoms, and its images lie 10.4 Å apart. In that cell, at one mean-value k-point, away from Γ, VASP relaxed five starting distortions with PBEsol, in which none bound the hole, and then the likeliest of them with r²SCAN+rVV10. In r²SCAN+rVV10, at that k-point, the undistorted cell's highest filled orbital is 55% on Te, 27% on Se, 10% on Cd and 8% on Zn, counting only what lies within spheres about the atoms.", "No self-trapped hole was found. From the likeliest starting structure it spread too far to count as localised in both functionals, even when the forces that it exerts on the atoms were artificially increased. So the trapping energy is given as 0. A large polaron, wider than the cell, isn't ruled out."]}, "run_times": {"this_property": ["Our DFT code, r²SCAN single point, 2 runs (12 atoms): 11 s (36 k-points) and 20 s (120 k-points) on 4 vCPUs (AMD EPYC 9R45).", "Our DFT code, r²SCAN single point with band energies, 2 runs (12 atoms, 36 k-points): 37 s (bands at 4 k-points) and 43 s (bands at 51 k-points) on 4 vCPUs (Intel Xeon).", "Our DFT code, r²SCAN DFPT Γ-point phonons, permittivity and Born charges with their ground state (12 atoms, 72 k-points, 6×6×6 k-mesh for the density and further k-points of its own for the field's response): 3.8 min on 16 vCPUs (Intel Xeon).", "pydefect, finite-size charge corrections: 2 s on 4 vCPUs (AMD EPYC)."]}}